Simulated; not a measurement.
{"formula": "SrLa2Si6", "space_group": "P6/mmm", "property": "electric field gradients and quadrupole couplings", "method": {"name": "r²SCAN", "program": "dft", "known_error": "In our tests on 74 crystals, 83 quadrupole couplings of various elements lay typically 10% from the measured ones, and within 25% four times in five, though small ones can be far off."}, "notes": ["The gradients are for atoms at rest. Vzz is the tensor's principal value of largest size. A coupling is the size of eQVzz/h, for the isotope's tabulated quadrupole moment Q (Stone, IAEA, INDC(NDS)-0833, 2021)."], "caution": "Some of these results are doubtful; see the notes after them.", "values": {"sites": {"Sr": {"Vzz_1e21_V_per_m2": null}, "La": {"Vzz_1e21_V_per_m2": -0.92, "asymmetry": 0.0, "Vzz_axis": "along c", "isotope": "139La", "quadrupole_coupling_size_MHz": 4.58, "highest_NQR_line_MHz": 0.981}, "Si": {"Vzz_1e21_V_per_m2": -3.04, "asymmetry": 0.04}}}, "structure": {"cell": {"a": 7.139, "c": 4.488}, "sites": [["Sr", "1a", 0, 0, 0], ["La", "2c", "1/3", "2/3", 0], ["Si", "6k", 0.3352, 0, 0.5]], "relaxed_in": "r²SCAN", "starting_structure": "a calculated one from the Alexandria database"}, "ground_state": {"method": "r²SCAN", "program": "dft", "energy_above_hull_meV_per_atom": 50, "magnetic_order": "none"}, "notes_on_the_results": {"notes": ["In 10²¹ V/m², Vzz comes out as +0.16 (asymmetry 0.00) at Sr. That isn't given as a value, since it changes much with the k-points.", "At La, a coarser mesh of k-points changes the gradient by 8%.", "At Si, a coarser mesh of k-points may change the gradient by up to a quarter, or by 0.04 × 10²¹ V/m² where it is small."]}, "run_times": {"this_property": ["r²SCAN single point with electric field gradients (9 atoms, 2,592 k-points): 10 s on 16 vCPUs (AMD EPYC).", "r²SCAN single point with electric field gradients (9 atoms, 1,134 k-points): 15 s on 4 vCPUs (AMD EPYC).", "Together these used 3.7 vCPU-minutes."]}}